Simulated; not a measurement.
{"formula": "Y3Al5O12", "space_group": "Ia-3d", "property": "the elastic constants, and the bulk, shear and Young's moduli, in a hybrid", "method": {"name": "small strains in a hybrid, starting from the crystal as relaxed in r²SCANh", "program": "dft", "run_in": "r²SCANh", "as_run": ["The DFT code strained the relaxed crystal in r²SCANh. Its stresses are corrected for a coarse k-mesh by runs of r²SCAN."], "in_general": "The crystal is strained slightly along each independent direction, in the hybrid that relaxed it and its own magnetic order. Each cell's atoms are relaxed on a coarse k-mesh, and r²SCAN's change of stress on a fine one corrects for that, except in a magnetic or correlated insulator, or where a strain nearly closes r²SCAN's gap. The moduli are Hill's means at 0 K. The DFT code relaxes the crystal and each strained cell's atoms, and gives the stresses. Our own scripts combine them and fit the constants."}, "notes": ["The DFT code strained the relaxed crystal in r²SCANh. Its stresses are corrected for a coarse k-mesh by runs of r²SCAN."], "structure": {"cell": {"a": 11.984}, "sites": [["Y", "24c", 0.125, 0, 0.25], ["Al", "16a", 0, 0, 0], ["Al", "24d", 0.375, 0, 0.25], ["O", "96h", 0.0307, 0.0504, 0.649]], "relaxed_in": "r²SCANh", "starting_structure": "a measured one from the Crystallography Open Database"}, "values": {"bulk_modulus_in_GPa": 191, "shear_modulus_in_GPa": 116, "Young's_modulus_in_GPa": 290}, "notes_on_the_results": {"notes": ["Elastic constants in GPa (atoms relaxed under strains of about 1%): C₁₁ = 344, C₁₂ = 115, C₄₄ = 117.", "A polycrystal, by Hill's mean: bulk modulus 191 GPa, shear modulus 116 GPa, Young's modulus 290 GPa, Poisson's ratio 0.25.", "Held at the hybrid's lattice and not its own, and with its atoms relaxed, r²SCAN gives a bulk modulus of 193 GPa and a shear modulus of 115 GPa."]}, "run_times": {"this_calculation": ["r²SCAN relaxation in a fixed cell for the elastic constants, 3 runs (80 atoms, 3×3×3 k-mesh): from 26 s (3 steps) to 88 s (5 steps) on 16 vCPUs, summing to 2.6 min.", "r²SCANh relaxation in a fixed cell for the elastic constants, 2 runs (80 atoms, 2 k-points): 28 s (3 steps) and 40 s (2 steps) on 16 vCPUs (Intel Xeon).", "r²SCAN single point for the elastic constants, 2 runs (80 atoms, 2 k-points): 23 to 25 s each on 4 vCPUs (Intel Xeon).", "r²SCAN single point for the elastic constants, 2 runs (80 atoms, 3×3×3 k-mesh): 11 to 13 s each on 16 vCPUs (AMD EPYC).", "Together these used 69 vCPU-minutes."]}}